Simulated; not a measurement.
{"formula": "C18H13BrSe", "space_group": "P-1", "property": "orbital make-up of the electronic states", "method": {"name": "r²SCAN+rVV10, with Löwdin's projections of the states", "program": "our DFT code", "known_error": "In our tests on 61 crystals, our DFT code and VASP agreed within 0.05 eV on a centre and 1 point on a share nine times in ten, but another choice of orbitals often changes a share by 10 to 60% of itself, and typically moves a centre by 0.1 eV, or by 0.3 for an early metal's d and 0.7 for a metal's p."}, "notes": ["Our DFT code projects the states on free atoms' orbitals, made orthogonal by Löwdin's method, and our own script averages over energy, so counts and shares are approximate.", "A shell's centre is the mean energy of the middle 80% of its filled states, over all its element's atoms, and its marks are the means around their 10% and 90% points. Its count includes its share of the bonds, so a formally empty shell has one too.", "Energies are from the valence-band top, and states are counted down to −12 eV, or −17 for C 2p, Se 4p and Br 4p. A shell may have gaps between its marks, so its centre is a mean and needn't be a level. Weight in a distant band can pull a mark far out, and the centre too.", "The shares of the highest filled and the lowest empty state are means over any states that are degenerate with them. Those within 0.3 eV can differ, since a flatter band nearby can outweigh that state.", "The rest of the states lies in shells that aren't named, such as most elements' outer s, or in no orbital, as between the atoms.", "These states are calculated without spin–orbit coupling, which would split Br 4p and Se 4p.", "The remaining notes are on the crystal's structure and ground state.", "In a crystal of molecules, the gap in r²SCAN+rVV10 was typically 35 to 45% narrower than by G₀W₀ in our tests."], "structure": {"cell": {"a": 5.562, "b": 10.995, "c": 11.411, "alpha": 98.05, "beta": 95.16, "gamma": 98.34}, "sites": [["C", "2i", 0.0242, 0.2713, 0.0318], ["C", "2i", 0.0355, 0.1963, 0.122], ["C", "2i", 0.0698, 0.8863, 0.7045], ["C", "2i", 0.0917, 0.0311, 0.2759], ["C", "2i", 0.1023, 0.7948, 0.7786], ["C", "2i", 0.1304, 0.642, 0.961], ["C", "2i", 0.1961, 0.2371, 0.9422], ["C", "2i", 0.1995, 0.1115, 0.1007], ["C", "2i", 0.2313, 0.0298, 0.1789], ["C", "2i", 0.2456, 0.6965, 0.7692], ["C", "2i", 0.2599, 0.6262, 0.8608], ["C", "2i", 0.2699, 0.3867, 0.6104], ["C", "2i", 0.2853, 0.6491, 0.277], ["C", "2i", 0.3105, 0.2676, 0.6253], ["C", "2i", 0.3119, 0.1298, 0.988], ["C", "2i", 0.3241, 0.5297, 0.2916], ["C", "2i", 0.4526, 0.488, 0.6532], ["C", "2i", 0.4684, 0.7502, 0.3179], ["H", "2i", 0.1, 0.2071, 0.8527], ["H", "2i", 0.1091, 0.9648, 0.3368], ["H", "2i", 0.0983, 0.4003, 0.5648], ["H", "2i", 0.1536, 0.584, 0.0293], ["H", "2i", 0.1103, 0.6626, 0.2352], ["H", "2i", 0.1703, 0.1884, 0.5904], ["H", "2i", 0.1815, 0.4506, 0.2607], ["H", "2i", 0.2713, 0.0445, 0.9228], ["H", "2i", 0.3355, 0.3164, 0.936], ["H", "2i", 0.3568, 0.9635, 0.1668], ["H", "2i", 0.3734, 0.5539, 0.8545], ["H", "2i", 0.4394, 0.8437, 0.3072], ["H", "2i", 0.5109, 0.1536, 0.0056], ["Se", "2i", 0.4035, 0.6529, 0.6287], ["Br", "2i", 0.2611, 0.908, 0.5758]], "relaxed_in": "r²SCAN+rVV10", "starting_structure": "a measured one from the Crystallography Open Database"}, "values": {"filled_shells": {"C 2p": {"electrons_per_atom": 3.1, "centre_eV": null, "lower_mark_eV": null, "upper_mark_eV": -1.9}, "H 1s": {"electrons_per_atom": 0.7, "centre_eV": -6.32, "lower_mark_eV": -10.5, "upper_mark_eV": -3.6}, "Se 4p": {"electrons_per_atom": 4.0, "centre_eV": -2.63, "lower_mark_eV": -7.0, "upper_mark_eV": -0.1}, "Br 4p": {"electrons_per_atom": 5.0, "centre_eV": -3.41, "lower_mark_eV": -6.6, "upper_mark_eV": -1.7}}, "shares_within_0.3_eV_of_the_valence_band_top_percent": {"C 2p": 49, "Se 4p": 43, "Br 4p": 4, "H 1s": 3, "the rest": 2}, "shares_within_0.3_eV_of_the_conduction_band_bottom_percent": {"C 2p": 86, "H 1s": 4, "Se 4p": 2, "Br 4p": 2, "the rest": 5}, "shares_of_the_highest_filled_state_percent": {"C 2p": 51, "Se 4p": 41, "Br 4p": 4, "H 1s": 3, "the rest": 1}, "shares_of_the_lowest_empty_state_percent": {"C 2p": 85, "H 1s": 5, "Se 4p": 2, "Br 4p": 2, "the rest": 7}}, "ground_state": {"method": "r²SCAN+rVV10", "program": "our DFT code", "energy_above_hull_meV_per_atom": 177, "magnetic_order": "none"}, "notes_on_the_results": {"notes": ["Part of C 2p lies far down, among the s bands, which pull its lower mark down to −12.0 eV, and can pull its centre too, which comes out at −5.81 eV, so neither is given as a value."]}, "run_times": {"this_property": ["Our DFT code, r²SCAN+rVV10 single point with density of states (66 atoms, 45 k-points, 300-point k-mesh for the density of states): 2.4 min on 16 vCPUs (AMD EPYC)."]}}